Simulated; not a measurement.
{"formula": "La2Ag12Al5", "space_group": "R-3m", "property": "electric field gradients and quadrupole couplings", "method": {"name": "r²SCAN", "program": "dft", "known_error": "In our tests on 74 crystals, 83 quadrupole couplings of various elements lay typically 10% from the measured ones, and within 25% four times in five, though small ones can be far off."}, "notes": ["The gradients are for atoms at rest. Vzz is the tensor's principal value of largest size. A coupling is the size of eQVzz/h, for the isotope's tabulated quadrupole moment Q (Stone, IAEA, INDC(NDS)-0833, 2021). A site's number counts its element's sites in the structure's order."], "caution": "Some of these results are doubtful; see the notes after them.", "values": {"sites": {"La": {"Vzz_1e21_V_per_m2": 3.25, "asymmetry": 0.0, "isotope": "139La", "quadrupole_coupling_size_MHz": 16.2, "highest_NQR_line_MHz": 3.47}, "Ag1": {"Vzz_1e21_V_per_m2": -4.73, "asymmetry": 0.43}, "Ag2": {"Vzz_1e21_V_per_m2": 3.48, "asymmetry": 0.89}, "Al1": {"Vzz_1e21_V_per_m2": -2.44, "asymmetry": 0.0, "Vzz_axis": "along c (towards a neighbouring Al)", "isotope": "27Al", "quadrupole_coupling_size_MHz": 8.65, "highest_NQR_line_MHz": 2.6}, "Al2": {"Vzz_1e21_V_per_m2": -1.12, "asymmetry": 0.76, "Vzz_axis": "at 78° to its shortest bond (to Ag)", "isotope": "27Al", "quadrupole_coupling_size_MHz": 3.97, "highest_NQR_line_MHz": 1.09}}}, "structure": {"cell": {"a": 9.484, "c": 13.921}, "sites": [["La", "6c", 0, 0, 0.3404], ["Ag", "18f", 0.2961, 0, 0], ["Ag", "18h", 0.1612, 0.8388, 0.1822], ["Al", "6c", 0, 0, 0.0963], ["Al", "9d", 0.5, 0, 0.5]], "relaxed_in": "r²SCAN", "starting_structure": "a calculated one from the Alexandria database"}, "ground_state": {"method": "r²SCAN", "program": "dft", "energy_above_hull_meV_per_atom": 40, "magnetic_order": "none"}, "notes_on_the_results": {"notes": ["By Löwdin's projections, Al1's p orbital along the axis of Vzz holds 0.89 electrons, and the two across it 0.81 each on average; Al2's p orbital along the axis of Vzz holds 1.02 electrons, and the two across it 0.87 each on average. These counts move charge from anions to cations, so they compare only between sites with like neighbours, and to about 0.03 electron. In our tests an imbalance of under 0.2 electron followed the gradient poorly.", "At La, Ag1 and Ag2, a coarser mesh of k-points may change the gradient by up to a quarter, or by 0.04 × 10²¹ V/m² where it is small.", "Where the asymmetry is near 1, Vzz's sign and axis say little."]}, "run_times": {"this_property": ["r²SCAN single point with electric field gradients, 2 runs (19 atoms): 24 s (9×9×9 k-mesh) and 35 s (7×7×7 k-mesh) on 16 vCPUs (Intel Xeon).", "r²SCAN single point (19 atoms, 7×7×7 k-mesh): 34 s on 16 vCPUs (Intel Xeon).", "Together these used 25 vCPU-minutes."]}}